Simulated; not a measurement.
{"formula": "SrLaPd4In2", "space_group": "P-6m2", "property": "relaxed structure and formation energy", "method": {"name": "r²SCAN", "program": "dft", "known_error": "On alloys and other crystals with few anions or none in our tests, it missed measured formation enthalpies by 0.05 eV per atom and volumes by 1.5% on average. Its competing phases and elements may have used any of our builds. Put on one zero, their energies agreed within 0.13 meV per atom in nine of ten, but about one magnetic run in fifty ended in another state."}, "notes": ["A learned potential took the relaxation's first steps, and DFT finished it. No distortion of lower symmetry was looked for, except any that an order of spins or orbitals brings, so the crystal may be unstable against one.", "The hull is built from a list of measured and predicted phases of these elements, in the same method. Most of those were relaxed by a learned potential and then loosely by DFT, which in a few left the potential's cell as it was.", "In our tests the cohesive energies of 22 transition metals missed by 0.4 eV per atom on average, and a compound carries its elements' errors in proportion.", "The states at the Fermi level are averaged over about 0.1 eV.", "A label such as Pd1 counts that element's sites, in the structure's order.", "Our list of phases has no other structure of this formula, so none was compared."], "values": {"formation_energy_eV_per_atom": -0.769, "energy_above_hull_meV_per_atom": 14, "cohesive_energy_eV_per_atom": 4.13, "band_gap_eV": 0.0, "states_at_fermi_level_per_eV_per_atom": 0.46, "unenhanced_sommerfeld_coefficient_mJ_per_K2_per_mol_of_atoms": 1.09, "density_g_per_cm3": 8.03, "volume_Å3_per_atom": 22.78, "magnetic_order": "none", "dimensions_of_bonding": 3, "is_polar": false, "nearest_neighbours_Å": {"Pd–In": 2.73, "La–Pd": 2.96, "Sr–Pd": 3.22}, "neighbours": {"Sr": "8 Pd (2 at 3.22 and 6 at 3.30 Å) and 6 In at 3.65 Å", "La": "8 Pd (2 at 2.96 and 6 at 3.16 Å) and 6 In at 3.60 Å", "Pd1": "3 In at 2.78 Å, 4 Pd (3 at 2.97 and 1 at 3.35 Å), 3 La at 3.16 Å and 1 Sr at 3.22 Å", "Pd2": "3 In at 2.73 Å, 1 La at 2.96 Å, 3 Pd at 2.97 Å and 3 Sr at 3.30 Å", "In": "6 Pd (3 at 2.73 and 3 at 2.78 Å), 3 La at 3.60 Å and 3 Sr at 3.65 Å [distorted icosahedron]"}, "lowest_mixture_of_other_formulas": [{"formula": "LaPd2In", "space_group": "P6_3/mmc", "share_of_atoms": 0.3, "formation_energy_eV_per_atom": -0.85, "structure_is_from": "the Materials Project"}, {"formula": "SrPdIn", "space_group": "Pnma", "share_of_atoms": 0.263, "formation_energy_eV_per_atom": -0.72, "structure_is_from": "the Materials Project"}, {"formula": "SrPd3In2", "space_group": "P6mm", "share_of_atoms": 0.225, "formation_energy_eV_per_atom": -0.719, "structure_is_from": "our own calculations"}, {"formula": "La4Pd12In", "space_group": "Im-3m", "share_of_atoms": 0.212, "formation_energy_eV_per_atom": -0.834, "structure_is_from": "Alexandria"}], "energy_above_that_mixture_meV_per_atom": 14}, "structure": {"cell": {"a": 4.639, "c": 9.778}, "sites": [["Sr", "1a", 0, 0, 0], ["La", "1d", "1/3", "2/3", 0.5], ["Pd", "2g", 0, 0, 0.3288], ["Pd", "2h", "1/3", "2/3", 0.1974], ["In", "2i", "2/3", "1/3", 0.2536]], "relaxed_in": "r²SCAN", "before_relaxation": {"source": "a calculated one from the Open Quantum Materials Database", "space_group": "P-6m2", "cell": {"a": 4.678, "c": 9.56}, "sites": [["Sr", "1a", 0, 0, 0], ["La", "1d", "1/3", "2/3", 0.5], ["Pd", "2g", 0, 0, 0.3339], ["Pd", "2h", "1/3", "2/3", 0.1894], ["In", "2i", "2/3", "1/3", 0.253]]}}, "notes_on_the_results": {"notes": ["The formation energy is relative to fcc Sr (ferromagnetic in r²SCAN, unlike the real metal; the moments lower that metal by about 8 meV per Sr atom), double hcp La, fcc Pd (ferromagnetic in r²SCAN, unlike the real metal; the moments lower that metal by about 10 meV per Pd atom) and tetragonal In.", "No lower state came from starting with parallel spins."]}, "run_times": {"relaxation_and_ground_state": ["The learned potential PET-MAD, first guess at the structure, which DFT may not use (8 atoms): 11 s on 4 vCPUs (AMD EPYC).", "r²SCAN single point, 5 runs (8 atoms): from 11 s (75 k-points, spin-polarised) to 20 s (256 k-points, spin-polarised, light settings) on 4 vCPUs (AMD EPYC), summing to 80 s.", "r²SCAN relaxation (8 atoms, 256 k-points, 5 steps): 28 s on 4 vCPUs (AMD EPYC).", "r²SCAN relaxation (8 atoms, 605 k-points, 4 steps): 11 s on 16 vCPUs (AMD EPYC).", "r²SCAN single point with band energies (8 atoms, 324 k-points, bands at 114 k-points): 34 s on 4 vCPUs (AMD EPYC).", "Together these used 13 vCPU-minutes."]}}